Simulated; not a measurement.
{"formula": "Sr2Ag4SnSb3", "space_group": "P-4m2", "property": "orbital make-up of the electronic states", "method": {"name": "r²SCAN+rVV10, with Löwdin's projections of the states", "program": "our DFT code", "known_error": "In our tests on 61 crystals, our DFT code and VASP agreed within 0.05 eV on a centre and 1 point on a share nine times in ten, but another choice of orbitals often changes a share by 10 to 60% of itself, and typically moves a centre by 0.1 eV, or by 0.3 for an early metal's d and 0.7 for a metal's p."}, "notes": ["Our DFT code projects the states on free atoms' orbitals, made orthogonal by Löwdin's method, and our own script averages over energy, so counts and shares are approximate.", "A shell's centre is the mean energy of the middle 80% of its filled states, over all its element's atoms, and its marks are the means around their 10% and 90% points. Its count includes its share of the bonds, so a formally empty shell has one too.", "Energies are from the Fermi level, and states are counted down to −12 eV, or −17 for Sn 5s, Sn 5p, Sb 5s and Sb 5p. A shell may have gaps between its marks, so its centre is a mean and needn't be a level. Weight in a distant band can pull a mark far out, and the centre too.", "Densities of states are of both spins, and are converged to about 5%, except beside narrow peaks and in dips. Those at the Fermi level are averaged over about 0.1 eV, so beside a steep edge they take in its tail.", "The rest of the states lies in shells that aren't named, such as most elements' outer s, or in no orbital, as between the atoms. Most metals' empty p shells aren't projected on, so their neighbours' counts and shares take in part of that weight.", "The empty d shell of Sr is projected on for the shares, and not for the counts.", "The d shell of Sr is wide enough to take in part of the neighbours' states, so its weight at the Fermi level can be too high.", "These states are calculated without spin–orbit coupling, which would split Sb 5p and Sn 5p."], "values": {"filled_shells": {"Ag 4d": {"electrons_per_atom": 9.8, "centre_eV": -5.05, "lower_mark_eV": -5.8, "upper_mark_eV": -3.8}, "Sn 5s": {"electrons_per_atom": 1.7, "centre_eV": -6.88, "lower_mark_eV": -9.7, "upper_mark_eV": -1.6}, "Sn 5p": {"electrons_per_atom": 3.0, "centre_eV": -2.89, "lower_mark_eV": null, "upper_mark_eV": -0.5}, "Sb 5s": {"electrons_per_atom": 1.7, "centre_eV": -9.49, "lower_mark_eV": -10.6, "upper_mark_eV": -4.0}, "Sb 5p": {"electrons_per_atom": 4.2, "centre_eV": -2.75, "lower_mark_eV": -5.7, "upper_mark_eV": -0.6}}, "states_at_the_fermi_level_per_eV_per_atom": 0.31, "mean_states_per_eV_per_atom_in_ranges_from_the_fermi_level": {"−1.5 to 0 eV": 0.45, "−0.3 to 0 eV": 0.35, "0 to 0.3 eV": 0.19, "0 to 1.5 eV": 0.15}, "shares_at_the_fermi_level_percent": {"Sb 5p": 49, "Sn 5p": 14, "Sr 4d": 13, "Ag 4d": 11, "Sn 5s": 3, "Sb 5s": 2, "the rest": 6}, "states_at_the_fermi_level_per_eV_per_atom_of_its_element": {"Sr 4d": 0.21, "Ag 4d": 0.086, "Sn 5s": 0.1, "Sn 5p": 0.44, "Sb 5s": 0.023, "Sb 5p": 0.5}}, "structure": {"cell": {"a": 4.613, "c": 11.99}, "sites": [["Sr", "2g", 0, 0.5, 0.2373], ["Ag", "1a", 0, 0, 0], ["Ag", "1b", 0.5, 0.5, 0], ["Ag", "2g", 0, 0.5, 0.6402], ["Sn", "1c", 0.5, 0.5, 0.5], ["Sb", "1d", 0, 0, 0.5], ["Sb", "2g", 0, 0.5, 0.8637]], "relaxed_in": "r²SCAN+rVV10", "starting_structure": "a calculated one from the Alexandria database"}, "ground_state": {"method": "r²SCAN+rVV10", "program": "our DFT code", "energy_above_hull_meV_per_atom": 35, "magnetic_order": "none"}, "notes_on_the_results": {"notes": ["Part of Sn 5p lies far down, among the s bands, which pull its lower mark down to −7.2 eV, so that isn't given as a value.", "Within 1.5 eV of the Fermi level the density of states, per eV and atom and averaged over about 0.1 eV, is highest (0.64) at the lower end of that range. Within 1.5 eV of the Fermi level it is lowest (0.11) at +1.25 eV."]}, "run_times": {"this_property": ["Our DFT code, r²SCAN+rVV10 single point with density of states, 2 runs (10 atoms, 192 k-points, 1,176-point k-mesh for the density of states): 47 to 50 s each on 16 vCPUs (AMD EPYC).", "Of these, the runs added for the analysis of the shells (methods run: r²SCAN+rVV10) used 13 vCPU-minutes.", "Of these, the runs added for the analysis of the Fermi level (methods run: r²SCAN+rVV10) used 13 vCPU-minutes.", "A calculation may also rest on runs that weren't added for it."]}}